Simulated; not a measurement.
{"material": "amorphous Lu₀.₉Al₀.₁O₁.₅ on monolayer MoS₂", "family": "amorphous insulators on monolayer channels", "design": {"channel": "MoS2", "host": "Lu", "guest": "Al", "share": 0.1, "nitrogen": 0}, "what": "one periodic stack of amorphous Lu₀.₉Al₀.₁O₁.₅ and monolayer MoS₂, with two interfaces", "formula": "Al4Lu40Mo12H8O70S24", "method": "A stack is periodic, with one perfect trigonal prismatic sheet of 12 formula units between the two faces of a film of the insulator. The film was melted and quenched alone by the learned potential PET-MAD, with every mass set to 25 u, and four hydrogens on each face, which extra anions balance (two H₂O in an oxide). Restraints kept it within 21 Å, the anions apart, and each hydrogen on an anion near its face. That potential, with D3's dispersion, laid the sheet on the film and set the stack's height. Then r²SCAN+rVV10 relaxed its atoms for up to about eight steps at Γ, and r²SCAN at one other k-point lined up the sheet and the film's middle by the potentials at their atoms. The insulator's edges are medians over 6 cells of the glass alone, which PET-MAD quenched and r²SCAN relaxed. They are from PBE0 with 1/ε∞ of exact exchange, in one snapshot of PET-MAD's zero-point and 300 K vibrations. The sheet is cut from the 2H crystal, as r²SCAN+rVV10 relaxes that. Its edges are the free sheet's in HSE06, each moved as spin–orbit coupling moves r²SCAN's. The code is our DFT code, but for the crystal, the spin–orbit shifts and the glass's ε∞, which are VASP's.", "check_against_measurements": {"summary": "This method failed its check, against 20 barriers for holes by photoemission on MoS₂ and WS₂ of one or more layers. A change of insulator was 1.31 eV off (root mean square), where 0.5 was allowed and predicting no change gives 1.28. The values were 1.0 eV off, and the worst, one each of TiO₂ and ZnO, 2.5 eV. Three changes of channel on silica were 0.95 eV off, against 0.57. Six conduction edges by internal photoemission were from 0.4 eV too low to 1.4 eV too high. These figures are from before hydrogen was tethered to the anions in the melt. The channel's gap, which the barrier for electrons subtracts, is unchecked, as are the density, the permittivity and the bonds.", "properties": {}}, "caveats": ["The barriers rest on the dipoles of the film's faces, which the potential and the assumed amount of hydrogen set, and the standard errors leave that out. The potential feels no long-range field, and nothing keeps a film unpolarised. So a stack's barriers are for the film's middle, between faces whose own can differ by 2 eV. An insulator that is grown on a sheet may meet it quite differently, and its screening of the sheet's gap isn't included.", "A stack has a gap if r²SCAN gives it over 0.3 eV at its one k-point. The others are averaged in, and the mean is unsound if they are the majority.", "By our own rule, a cell is partly crystallised if its cations' strongest Bragg peak is over half a perfect crystal's. Glassy ones have 0.15 to 0.4 of it, and some lie between.", "The hybrid's gaps of these glasses can miss those of real films by about 2 eV either way. Silica's is 9.9 eV against a measured 8.9 (Afanas'ev and Stesmans, 2000).", "The quick quench leaves defects in some films, such as molecules of water, or silicon with under four anions."], "this_stack": {"electron_barrier_ev": 3.505, "hole_barrier_ev": 0.13, "r2scan_gap_at_one_k_point_ev": 0.752}, "mean_of_all_stacks": {"electron_barrier_ev": 3.189, "hole_barrier_ev": 0.446, "percent_with_a_gap": 100.0}, "partly_crystallised": false, "strongest_bragg_peak_of_the_cations": 0.292, "closest_pair_across_without_hydrogen": {"atoms": "S–O", "angstrom": 2.93}, "hydrogens_on_no_anion": 0, "oxygens_with_two_or_more_hydrogens": 0, "quench_ps": 15.0, "structure_from_learned_potential": {"lattice_angstrom": [[11.0, 0.0, 0.0], [-5.5, 9.526, 0.0], [0.0, 0.0, 24.064]], "sites_fractional": [["Mo", 0.1784, 0.6592, 0.0648], ["S", 0.8497, 0.3274, 0.0051], ["S", 0.844, 0.3253, 0.1308], ["Mo", 0.3451, 0.9939, 0.0643], ["S", 0.0105, 0.6586, 0.0007], ["S", 0.011, 0.6607, 0.1296], ["Mo", 0.1783, 0.1592, 0.0651], ["S", 0.8465, 0.8275, 0.9995], ["S", 0.8429, 0.8257, 0.1286], ["Mo", 0.3434, 0.4906, 0.0635], ["S", 0.0135, 0.1618, 0.001], ["S", 0.012, 0.1572, 0.1307], ["Mo", 0.5132, 0.8269, 0.0621], ["S", 0.1761, 0.4912, 0.0005], ["S", 0.1824, 0.4955, 0.1302], ["Mo", 0.5104, 0.3252, 0.0644], ["S", 0.1775, 0.9928, 0.0003], ["S", 0.1779, 0.9923, 0.1295], ["Mo", 0.6785, 0.6587, 0.0632], ["S", 0.3436, 0.3239, 0.9995], ["S", 0.345, 0.3267, 0.1291], ["Mo", 0.8461, 0.9939, 0.0643], ["S", 0.5108, 0.6575, 0.9981], ["S", 0.5104, 0.6574, 0.126], ["Mo", 0.6768, 0.1585, 0.0651], ["S", 0.3432, 0.8261, 0.9991], ["S", 0.3496, 0.8283, 0.1273], ["Mo", 0.8446, 0.4936, 0.0662], ["S", 0.5117, 0.1596, 0.9998], ["S", 0.5104, 0.1597, 0.1293], ["Mo", 0.011, 0.8264, 0.0647], ["S", 0.6796, 0.4907, 0.9999], ["S", 0.6757, 0.493, 0.1292], ["Mo", 0.0154, 0.3263, 0.0673], ["S", 0.6813, 0.9964, 0.9983], ["S", 0.6783, 0.9924, 0.1279], ["O", 0.1299, 0.9774, 0.5876], ["O", 0.2756, 0.08, 0.2767], ["Lu", 0.4342, 0.5427, 0.8049], ["O", 0.8323, 0.7662, 0.4518], ["O", 0.4482, 0.8029, 0.3289], ["O", 0.2494, 0.8573, 0.8105], ["Lu", 0.8092, 0.0823, 0.5202], ["O", 0.0841, 0.6446, 0.5835], ["O", 0.8674, 0.0424, 0.2696], ["Lu", 0.3085, 0.1156, 0.3683], ["O", 0.8764, 0.4018, 0.2855], ["O", 0.1281, 0.3448, 0.5845], ["Lu", 0.3904, 0.3264, 0.7217], ["O", 0.7922, 0.6652, 0.5689], ["O", 0.3833, 0.935, 0.6003], ["Lu", 0.597, 0.1305, 0.6056], ["O", 0.1852, 0.5761, 0.328], ["O", 0.0657, 0.0033, 0.3635], ["O", 0.3804, 0.8013, 0.7338], ["O", 0.3572, 0.6535, 0.8412], ["Lu", 0.827, 0.0991, 0.6976], ["Lu", 0.4552, 0.8397, 0.5306], ["O", 0.0349, 0.1378, 0.6921], ["O", 0.6002, 0.0655, 0.5182], ["Lu", 0.2418, 0.4263, 0.3527], ["O", 0.4542, 0.193, 0.5759], ["Lu", 0.1725, 0.3719, 0.4999], ["O", 0.257, 0.83, 0.4939], ["O", 0.4, 0.996, 0.3808], ["Lu", 0.1085, 0.4028, 0.738], ["Lu", 0.0692, 0.137, 0.6048], ["O", 0.4831, 0.8341, 0.4436], ["Al", 0.8107, 0.6357, 0.4985], ["O", 0.3421, 0.4935, 0.7159], ["Lu", 0.0614, 0.0462, 0.2742], ["Lu", 0.6009, 0.0675, 0.4189], ["O", 0.0815, 0.7312, 0.3714], ["Al", 0.1164, 0.664, 0.5109], ["Lu", 0.9133, 0.7736, 0.3707], ["Lu", 0.9661, 0.3964, 0.6055], ["Lu", 0.0094, 0.1221, 0.4173], ["O", 0.5524, 0.5341, 0.6378], ["O", 0.8359, 0.8284, 0.6629], ["O", 0.9393, 0.1825, 0.7858], ["Lu", 0.6442, 0.7797, 0.4386], ["O", 0.6937, 0.1256, 0.3311], ["Lu", 0.6852, 0.3313, 0.3348], ["O", 0.9491, 0.6061, 0.4833], ["O", 0.4113, 0.6895, 0.597], ["O", 0.995, 0.3031, 0.3889], ["Lu", 0.0852, 0.0983, 0.7719], ["O", 0.8512, 0.6265, 0.8191], ["Lu", 0.7685, 0.1772, 0.8257], ["O", 0.6297, 0.9111, 0.6674], ["O", 0.7784, 0.0189, 0.43], ["O", 0.2794, 0.0998, 0.7403], ["O", 0.5228, 0.166, 0.6886], ["Lu", 0.2993, 0.0575, 0.6514], ["O", 0.0273, 0.1298, 0.5065], ["O", 0.1225, 0.2508, 0.3026], ["Lu", 0.0203, 0.6186, 0.2956], ["O", 0.3972, 0.5167, 0.2883], ["O", 0.6628, 0.847, 0.531], ["O", 0.2503, 0.3151, 0.7893], ["O", 0.7539, 0.3239, 0.7816], ["Lu", 0.919, 0.2425, 0.3041], ["O", 0.5411, 0.4945, 0.8708], ["O", 0.5698, 0.807, 0.2335], ["O", 0.8921, 0.3161, 0.69], ["O", 0.5994, 0.4566, 0.7566], ["O", 0.7777, 0.5596, 0.3352], ["O", 0.6509, 0.4789, 0.49], ["Lu", 0.2965, 0.0282, 0.5257], ["O", 0.7137, 0.7832, 0.3511], ["Lu", 0.9693, 0.7566, 0.6259], ["O", 0.2265, 0.2998, 0.4237], ["O", 0.4811, 0.5645, 0.4079], ["O", 0.6, 0.7339, 0.7639], ["Lu", 0.5752, 0.5587, 0.3335], ["O", 0.1594, 0.8368, 0.6825], ["Lu", 0.4242, 0.0316, 0.7684], ["O", 0.9592, 0.8754, 0.7738], ["Lu", 0.6536, 0.7549, 0.6116], ["O", 0.2881, 0.2515, 0.6425], ["O", 0.7362, 0.3592, 0.6094], ["O", 0.3458, 0.1509, 0.4565], ["Al", 0.5591, 0.8524, 0.7343], ["O", 0.772, 0.3181, 0.8888], ["O", 0.1525, 0.5118, 0.6602], ["Lu", 0.5868, 0.4215, 0.5744], ["O", 0.9232, 0.3169, 0.5138], ["Lu", 0.9249, 0.4183, 0.4422], ["Lu", 0.0544, 0.7458, 0.7624], ["O", 0.7153, 0.296, 0.4163], ["Lu", 0.7375, 0.3871, 0.7025], ["O", 0.8469, 0.1308, 0.6068], ["O", 0.8831, 0.6115, 0.6984], ["O", 0.9687, 0.8044, 0.2734], ["O", 0.6301, 0.0158, 0.7702], ["Lu", 0.6744, 0.4141, 0.8387], ["Lu", 0.2688, 0.7316, 0.6495], ["O", 0.1161, 0.5835, 0.7732], ["Lu", 0.2946, 0.7717, 0.3921], ["O", 0.1652, 0.5565, 0.471], ["Lu", 0.6655, 0.9229, 0.3062], ["O", 0.1909, 0.7226, 0.2377], ["Al", 0.2796, 0.7161, 0.7984], ["O", 0.3797, 0.4209, 0.5308], ["Lu", 0.4507, 0.377, 0.4518], ["Lu", 0.3545, 0.6744, 0.2624], ["Lu", 0.767, 0.7048, 0.7395], ["O", 0.4884, 0.3298, 0.3568], ["Lu", 0.3284, 0.4749, 0.6241], ["O", 0.5064, 0.1738, 0.8378], ["H", 0.8864, 0.7613, 0.2502], ["H", 0.6192, 0.8167, 0.1996], ["H", 0.3026, 0.0189, 0.2589], ["H", 0.184, 0.7665, 0.2044], ["H", 0.5248, 0.5119, 0.9084], ["H", 0.8013, 0.3307, 0.9271], ["H", 0.871, 0.7004, 0.8453], ["H", 0.4511, 0.1404, 0.8712]]}, "structure_after_r2scan": {"lattice_angstrom": [[11.0, 0.0, 0.0], [-5.5, 9.526, 0.0], [0.0, 0.0, 24.064]], "sites_fractional": [["Mo", 0.2064, 0.614, 0.0606], ["S", 0.8765, 0.2803, 0.9969], ["S", 0.8729, 0.2813, 0.1265], ["Mo", 0.3738, 0.9474, 0.061], ["S", 0.0398, 0.6135, 0.9952], ["S", 0.038, 0.6122, 0.1248], ["Mo", 0.2077, 0.1144, 0.0617], ["S", 0.8732, 0.7805, 0.9958], ["S", 0.8743, 0.7811, 0.1259], ["Mo", 0.3733, 0.4474, 0.0619], ["S", 0.042, 0.1157, 0.9968], ["S", 0.0407, 0.1129, 0.1272], ["Mo", 0.5401, 0.7816, 0.0607], ["S", 0.2066, 0.4463, 0.9967], ["S", 0.2076, 0.4494, 0.127], ["Mo", 0.5401, 0.2813, 0.0612], ["S", 0.2075, 0.9483, 0.9961], ["S", 0.2067, 0.9462, 0.1259], ["Mo", 0.7069, 0.6145, 0.0614], ["S", 0.3732, 0.281, 0.9966], ["S", 0.3742, 0.2811, 0.1268], ["Mo", 0.875, 0.948, 0.0608], ["S", 0.5395, 0.6141, 0.9971], ["S", 0.5406, 0.6151, 0.1262], ["Mo", 0.7076, 0.1152, 0.0608], ["S", 0.3733, 0.781, 0.9956], ["S", 0.373, 0.78, 0.1254], ["Mo", 0.8728, 0.4468, 0.0604], ["S", 0.5405, 0.115, 0.996], ["S", 0.5406, 0.1142, 0.126], ["Mo", 0.04, 0.7802, 0.0605], ["S", 0.7057, 0.4484, 0.9963], ["S", 0.7072, 0.4477, 0.1261], ["Mo", 0.041, 0.2809, 0.0625], ["S", 0.7079, 0.9484, 0.9957], ["S", 0.7093, 0.9495, 0.1244], ["O", 0.1217, 0.9908, 0.5892], ["O", 0.2594, 0.0857, 0.2773], ["Lu", 0.4244, 0.557, 0.8061], ["O", 0.8208, 0.7789, 0.4534], ["O", 0.4331, 0.813, 0.3285], ["O", 0.2469, 0.8766, 0.8131], ["Lu", 0.7967, 0.095, 0.5212], ["O", 0.0742, 0.6578, 0.5845], ["O", 0.8522, 0.05, 0.268], ["Lu", 0.295, 0.1292, 0.3713], ["O", 0.8609, 0.407, 0.2818], ["O", 0.1167, 0.3562, 0.5845], ["Lu", 0.3859, 0.3468, 0.7215], ["O", 0.7837, 0.6809, 0.5707], ["O", 0.3746, 0.9476, 0.6009], ["Lu", 0.5915, 0.144, 0.607], ["O", 0.1689, 0.5794, 0.3252], ["O", 0.0507, 0.0092, 0.3656], ["O", 0.3757, 0.8192, 0.7366], ["O", 0.3534, 0.6721, 0.8446], ["Lu", 0.8165, 0.1157, 0.6988], ["Lu", 0.4436, 0.8512, 0.5319], ["O", 0.0201, 0.1462, 0.6929], ["O", 0.5869, 0.0778, 0.518], ["Lu", 0.2286, 0.4319, 0.3526], ["O", 0.445, 0.206, 0.5791], ["Lu", 0.1609, 0.382, 0.4996], ["O", 0.2458, 0.8428, 0.4942], ["O", 0.3815, 0.0032, 0.3805], ["Lu", 0.1006, 0.4208, 0.7391], ["Lu", 0.0607, 0.1492, 0.606], ["O", 0.47, 0.8451, 0.4439], ["Al", 0.8009, 0.6496, 0.5006], ["O", 0.3361, 0.5131, 0.7177], ["Lu", 0.0448, 0.0504, 0.2775], ["Lu", 0.5832, 0.0801, 0.4212], ["O", 0.0632, 0.7286, 0.3735], ["Al", 0.1058, 0.6769, 0.5118], ["Lu", 0.9008, 0.7794, 0.3733], ["Lu", 0.9567, 0.411, 0.6056], ["Lu", 0.992, 0.1286, 0.4185], ["O", 0.5405, 0.5436, 0.64], ["O", 0.8263, 0.8396, 0.6646], ["O", 0.9357, 0.2046, 0.787], ["Lu", 0.6316, 0.7913, 0.4397], ["O", 0.6809, 0.1347, 0.3313], ["Lu", 0.6706, 0.3391, 0.3337], ["O", 0.9382, 0.6191, 0.4843], ["O", 0.4046, 0.7038, 0.5988], ["O", 0.9861, 0.3151, 0.3892], ["Lu", 0.0796, 0.1154, 0.772], ["O", 0.8484, 0.6412, 0.8235], ["Lu", 0.7641, 0.1946, 0.8275], ["O", 0.6226, 0.9227, 0.6692], ["O", 0.7618, 0.0295, 0.4297], ["O", 0.2775, 0.1197, 0.7432], ["O", 0.5181, 0.1768, 0.6905], ["Lu", 0.2935, 0.0729, 0.6536], ["O", 0.0134, 0.1398, 0.507], ["O", 0.1096, 0.2574, 0.3018], ["Lu", 0.0046, 0.6229, 0.2962], ["O", 0.3854, 0.5272, 0.2871], ["O", 0.6513, 0.8591, 0.5316], ["O", 0.2435, 0.3327, 0.7906], ["O", 0.7485, 0.339, 0.7823], ["Lu", 0.9053, 0.2513, 0.305], ["O", 0.5303, 0.5017, 0.8718], ["O", 0.5546, 0.8183, 0.2319], ["O", 0.8874, 0.3351, 0.6912], ["O", 0.5947, 0.4723, 0.7587], ["O", 0.768, 0.5685, 0.3341], ["O", 0.6419, 0.4928, 0.4917], ["Lu", 0.2909, 0.0426, 0.5276], ["O", 0.7042, 0.793, 0.3512], ["Lu", 0.9627, 0.7715, 0.6273], ["O", 0.215, 0.3018, 0.4231], ["O", 0.4688, 0.5745, 0.4072], ["O", 0.5927, 0.7482, 0.7668], ["Lu", 0.5633, 0.5684, 0.3328], ["O", 0.153, 0.8533, 0.6847], ["Lu", 0.4231, 0.0499, 0.7705], ["O", 0.9529, 0.8913, 0.7773], ["Lu", 0.6442, 0.7661, 0.6125], ["O", 0.2756, 0.264, 0.6443], ["O", 0.7273, 0.3741, 0.6109], ["O", 0.3519, 0.1668, 0.4578], ["Al", 0.5537, 0.8672, 0.7361], ["O", 0.7846, 0.3489, 0.8934], ["O", 0.1452, 0.527, 0.6605], ["Lu", 0.5747, 0.4323, 0.5759], ["O", 0.9124, 0.3294, 0.5133], ["Lu", 0.9141, 0.4316, 0.4419], ["Lu", 0.0507, 0.764, 0.7645], ["O", 0.7048, 0.3094, 0.4152], ["Lu", 0.7321, 0.4035, 0.7027], ["O", 0.8283, 0.1472, 0.6077], ["O", 0.8786, 0.6285, 0.7012], ["O", 0.9579, 0.8107, 0.2736], ["O", 0.6285, 0.0326, 0.7712], ["Lu", 0.6692, 0.4301, 0.8381], ["Lu", 0.2627, 0.7475, 0.6516], ["O", 0.1127, 0.6018, 0.7762], ["Lu", 0.281, 0.7804, 0.3936], ["O", 0.1556, 0.5701, 0.4714], ["Lu", 0.6518, 0.9316, 0.3076], ["O", 0.1744, 0.7304, 0.2345], ["Al", 0.276, 0.7348, 0.8012], ["O", 0.3685, 0.4315, 0.531], ["Lu", 0.4433, 0.3913, 0.4528], ["Lu", 0.3399, 0.6841, 0.263], ["Lu", 0.7613, 0.722, 0.7409], ["O", 0.4765, 0.3405, 0.3558], ["Lu", 0.3167, 0.4881, 0.6247], ["O", 0.5217, 0.1821, 0.8444], ["H", 0.8669, 0.7638, 0.256], ["H", 0.6167, 0.8349, 0.2012], ["H", 0.2912, 0.0218, 0.2669], ["H", 0.1752, 0.8028, 0.2118], ["H", 0.5196, 0.5287, 0.9087], ["H", 0.8781, 0.4208, 0.9034], ["H", 0.8648, 0.7195, 0.8467], ["H", 0.4648, 0.1439, 0.8772]]}, "definitions": "The barrier for holes is the channel's valence edge less the insulator's, and that for electrons is the insulator's conduction edge less the channel's. By our own rule, the glass's valence edge passes over one filled level for every 20 anions, which in oxides usually puts it 0.2 to 0.7 eV under the highest, and with nitrogen can put it further. Its conduction edge passes over up to as many empty levels that are spread over fewer than ten atoms.", "run_times": ["r²SCAN and HSE06 on the channel in our DFT code, 2 runs (3 to 12 atoms): 8 to 30 s each on 16 vCPUs (AMD EPYC, Intel Xeon).", "melt, quench and vibrations of the glass with PET-MAD, 6 runs (100 atoms): 1,459 to 2,030 s each on 4 vCPUs (AMD EPYC, Intel Xeon).", "r²SCAN relaxation of the glass in our DFT code, 6 runs (100 atoms): 178 to 624 s each on 16 vCPUs (AMD EPYC, Intel Xeon).", "levels of the glass in our DFT code, once with HSE06 and twice with dielectric-dependent PBE0, 6 runs (100 atoms): 453 to 827 s each on 16 vCPUs (AMD EPYC, Intel Xeon).", "melt and quench of the film with PET-MAD, 16 runs (122 atoms): 729 to 2,105 s each on 4 vCPUs (AMD EPYC, Intel Xeon).", "relaxation of the sheet on the film with PET-MAD and D3, 16 runs (158 atoms): 280 to 616 s each on 4 vCPUs (AMD EPYC, Intel Xeon).", "r²SCAN+rVV10 relaxation of the stack in our DFT code, 16 runs (158 atoms): 95 to 241 s each on 16 vCPUs (AMD EPYC, Intel Xeon)."]}